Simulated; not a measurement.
{"formula": "CaAl4S7", "space_group": "Pmn2_1", "property": "point defect", "of": {"defect": "La on Ca's site"}, "method": {"name": "HSE06 supercell at one k-point, with the atoms held where r²SCAN left them after a search in PBEsol, and corrected for its size", "program": "VASP 6.6.1, with our DFT code for the band gap and the permittivities, and pydefect 0.10.1 for the correction"}, "notes": ["Charges from +1 to −1 were calculated, in a supercell of 96 atoms whose images lie 12.5 Å apart. There, at one mean-value k-point, away from Γ, VASP relaxed eleven defect structures with PBEsol, and then, with r²SCAN, the best at each charge that the defect held. A relaxation stops, often at its first step in the second functional, once it is predicted to gain under 4 meV more in the first or 8 meV in the second, and that gain is counted. One that runs out of steps may have up to 50 meV left. The size correction (after Kumagai and Oba) uses a static permittivity of 6.9 to 8.2 by axis.", "Where La has a partly filled d or f shell, its levels are less sure, since its structures and spins come from semilocal functionals, and a hybrid too can misplace such a shell.", "Each charge's spin was chosen at a k-point that splits degenerate levels, and in PBEsol unless another came close there, so a higher one may be the true one. Only the nearest neighbours are listed, so longer bonds may be left out.", "The remaining notes are on the crystal's structure and ground state.", "The gap in r²SCAN is typically 20 to 30% too narrow, by our tests."], "caution": "Some of these results are doubtful; see the notes after them.", "structure": {"cell": {"a": 15.119, "b": 6.263, "c": 6.065}, "sites": [["Ca", "2a", 0, 0.0793, 0], ["Al", "4b", 0.1203, 0.6522, 0.2228], ["Al", "4b", 0.2493, 0.8352, 0.7341], ["S", "2a", 0, 0.812, 0.3603], ["S", "4b", 0.1184, 0.7286, 0.8612], ["S", "4b", 0.1191, 0.3064, 0.3114], ["S", "4b", 0.2448, 0.8176, 0.3543]], "relaxed_in": "r²SCAN", "starting_structure": "a guess, made by putting other elements into another crystal's structure, and relaxing or resizing it with learned potentials"}, "values": {"host_band_gap_eV": 4.52, "stable_charges": null, "transition_levels": [{"charges": "+1/0", "above_valence_band_eV": null, "below_conduction_band_eV": null}, {"charges": "0/-1", "above_valence_band_eV": null, "below_conduction_band_eV": null}]}, "ground_state": {"method": "r²SCAN", "program": "our DFT code", "energy_above_hull_meV_per_atom": 53, "magnetic_order": "none"}, "notes_on_the_results": {"notes": ["VASP then ran HSE06 on three of the defect's structures and on the perfect cell, with the atoms held. Those are the states that were stable in r²SCAN or might become so, with any other spin that lay lowest in PBEsol but that neither of the two could hold, and the hybrid hasn't tested any other charge. The valence-band top is the perfect cell's highest level, moved by r²SCAN's step from its k-point to the true top, and the gap of 4.5 eV is HSE06's by our DFT code.", "The study in r²SCAN has these doubts. At a charge of 0 the electron settles on La, whose empty 4f levels r²SCAN puts too low, so that charge's energy and levels aren't settled. At a charge of −1 the electron settles on La, whose empty 4f levels r²SCAN puts too low, so that charge's energy and levels aren't settled. Whether a charge more negative than 0 is stable isn't known, since that turns on an energy that this method can't give. The hybrid ran only on its structures, so a level beside a charge of 0 and −1 isn't settled here either.", "As the Fermi level rises through the gap, the defect's charge seems to go from +1 to 0, then −1. (+1/0) isn't settled, and came out 3.50 eV above the valence-band top and 1.02 eV below the conduction-band bottom. (0/−1) isn't settled, and came out 4.40 eV above the valence-band top and 0.12 eV below the conduction-band bottom.", "Counting from the valence-band top, the study from r²SCAN's energies, in the same gap, has (+1/0) at 3.55 eV; (0/−1) at 4.30 eV. Not all of that study's levels are settled.", "At a charge of +1, it has 5 S at 2.87 to 3.05 Å, where Ca had 5 S at 2.75 to 2.97 Å, and lies 0.3 Å off the site. At a charge of 0, with one unpaired electron and 81% of the atoms' spin on one La, it has 5 S at 2.92 to 3.10 Å, where Ca had 5 S at 2.75 to 2.97 Å, and lies 0.3 Å off the site. At a charge of −1, with two unpaired electrons and 67% of the atoms' spin on one La, it has 6 S at 2.90 to 3.52 Å and 1 Al at 3.47 Å, where Ca had 5 S at 2.75 to 2.97 Å and 1 Al at 3.51 Å, and lies 0.5 Å off the site.", "HSE06 often makes so wide a gap too narrow, by a few tenths of an eV or, in the widest, by over 2 eV, so levels may lie further from one edge or both than is given, and one just inside the true gap may be missed."], "on_the_method": {"known_error": "Twenty donors' levels were 0.13 eV from measured ones on average, but the eight deeper than 0.1 eV were 0.3 off and the worst 1.2."}}, "run_times": {"this_property": ["Our DFT code, r²SCAN single point (24 atoms, 18 k-points): 22 s on 4 vCPUs (AMD EPYC).", "Our DFT code, HSE06 single point with band energies (24 atoms, 12 k-points, bands at 5 k-points): 2.7 min on 16 vCPUs (AMD EPYC).", "Our DFT code, r²SCAN single point with band energies (24 atoms, 36 k-points, bands at 4 k-points): 35 s on 4 vCPUs (AMD EPYC).", "Our DFT code, r²SCAN DFPT Γ-point phonons, permittivity and Born charges with their ground state (24 atoms, 18 k-points, further k-points of its own for the field's response): 76 s on 16 vCPUs (AMD EPYC).", "pydefect, finite-size charge corrections, 14 runs: 2 to 3 s each on 4 vCPUs (AMD EPYC), summing to 34 s.", "Its runs, timed or not, include those on the perfect crystal, and the semilocal search for the defect's structures."]}}